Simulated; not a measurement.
{"formula": "La4SbNSe2", "space_group": "Cmcm", "property": "optical response and colour of a metal", "method": {"name": "r²SCAN+rVV10", "program": "dft", "known_error": "In our tests on 21 metals, its reflectance near 633 nm missed the measured one by 4 percentage points in the median, but by 19 to 28 in copper, TiN and AuAl₂, and in an earlier test by 38 in VN."}, "notes": ["The spectrum is that of independent particles, without local fields or spin–orbit coupling. The free electrons' damping isn't calculated, but taken as 0.1 eV. The transitions between bands are smeared by 0.1 eV, and their lifetimes, which would smooth peaks and dips, are left out.", "A reflectance is a flat surface's at normal incidence, and the colour is that of its mirror reflection in daylight. They and ε are means over polarisations. The film is free-standing and has that mean ε, and the sunlight is AM1.5G. The sphere is far smaller than the wavelength, and a value for a range is a mean over photon energy.", "r²SCAN+rVV10 misplaces the f levels of La, so the transitions from or to them are unreliable.", "The lowest plasmon is taken as the first energy at which ε₁ rises through zero with an ε₂ under 2, or under 5 if that zero is sharp. The strongest peak of energy loss can lie far higher. Over 8 eV ε₁ often grazes zero, so the plasmon can be many eV wide, and another zero could have counted. Its energy hasn't been tested against measurement."], "structure": {"cell": {"a": 4.278, "b": 14.272, "c": 15.022}, "sites": [["La", "4a", 0, 0, 0], ["La", "4c", 0, 0.4207, 0.25], ["La", "8f", 0, 0.2685, 0.6306], ["Sb", "4c", 0, 0.1001, 0.25], ["N", "4c", 0, 0.8312, 0.25], ["Se", "8f", 0, 0.3639, 0.0557]], "relaxed_in": "r²SCAN+rVV10", "starting_structure": "a calculated one from the Alexandria database"}, "values": {"unscreened_plasma_energy_of_free_electrons_eV": 2.09, "least_unscreened_plasma_energy_over_polarisations_eV": 1.41, "polarisation_of_plasmon_and_onset": "along a", "lowest_plasmon_eV": 11.71, "interband_onset_eV": null, "reflectance_percent": {"450 nm": 31, "550 nm": 27, "633 nm": 26, "650 nm": 26}, "permittivity_at_633_nm": {"ε1": 6.7, "ε2": 5.2}, "interband_ε2": {"0.5 eV": 37, "0.75 eV": 9.7, "1 eV": 8.5, "1.25 eV": 6.0, "1.5 eV": 4.0, "2 eV": 5.3, "3 eV": 7.1, "5 eV": 6.3}, "colour_CIELAB": {"L*": 59, "a*": 0, "b*": -4, "C*": 4}, "sunlight_absorbed_by_an_opaque_piece_percent": 66, "daylight_through_a_10_nm_film_percent": 55, "width_of_hyperbolic_range_eV": 0.0, "absorption_of_a_small_sphere_in_water_um2_per_um3": {"400 to 700 nm": 11, "700 to 1350 nm": 12}, "mean_interband_ε2_from_800_to_2500_nm": 10}, "ground_state": {"method": "r²SCAN+rVV10", "program": "dft", "energy_above_hull_meV_per_atom": 80, "magnetic_order": "none"}, "notes_on_the_results": {"notes": ["The free electrons' plasma energy is 2.09 eV (2.4 along a, 2.3 along b and 1.4 along c). The plasmon is given for light polarised along a, where the crystal conducts best. That polarisation's ε₁ first rises through zero at 1.36 eV, but with an ε₂ of 3.2 that is too damped to count as a plasmon. With such a loss a zero counts only if its width is under a fifth of its energy, and this one's width is 0.32 eV. The lowest zero that is sharp, or has little loss, is the plasmon at 11.71 eV.", "Up to 8 eV, the mean ε₂ of the transitions between bands has a local peak of 8.8 at 3.4 eV. For light polarised along a, the ε₂ of the transitions between bands is already over 1 at 0.3 eV, the lowest energy that is looked at, so no onset is given. A clear window, in which it stays under 1 just above the plasmon, is looked for only where the plasmon lies under 5 eV.", "At 633 nm, depending on the polarisation, it reflects 24% along a, 24% along b and 30% along c, a contrast of 6 points.", "Between 0.5 and 5 eV, a small sphere of it in water absorbs with its most prominent peak at 1.26 eV, where its cross-section for each volume is 18 μm² per μm³ and ε is −2.1 + 4.2i for the polarisation that absorbs most. By 5 eV that cross-section has risen further, to 42. The sphere's plasmon needs ε₁ near −3.5 and a small ε₂.", "From 0.63 eV to 1.36 eV, ε₁ is negative for one polarisation and positive for another, and that is the widest of several such stretches. But to count as hyperbolic it has to be larger in size than ε₂ in both, and no such range is 0.05 eV wide. Within that stretch it comes nearest at 0.88 eV, where ε is −9.8 + 8.7i along a, −6.7 + 6.6i along b and 8.2 + 9.8i along c."]}, "run_times": {"this_property": ["r²SCAN+rVV10 single point with independent-particle optics (16 atoms, 180 k-points, 318 bands, k·p interpolation between the k-points): 89 s on 16 vCPUs (AMD EPYC)."]}}